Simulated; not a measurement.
{"formula": "AsTe", "space_group": "P-3m1", "property": "band gap", "method": {"name": "HSE06, without phonons or spin–orbit coupling, but for the values that name the coupling", "program": "dft", "known_error": "In our tests HSE06 closed several narrow gaps, of up to 0.3 eV, and an optical one of 0.75 eV. A zero can also be false where the real crystal has a lower symmetry."}, "notes": ["The calculation keeps the crystal's symmetry, so it could miss a gap that needs orbitals or charges to order, or atoms to pair."], "values": {"band_gap_eV": 0.0, "band_gap_with_spin_orbit_eV": 0.0}, "structure": {"cell": {"a": 4.015, "c": 22.981}, "sites": [["As", "2c", 0, 0, 0.1373], ["As", "2d", "1/3", "2/3", 0.2993], ["As", "2d", "1/3", "2/3", 0.5265], ["Te", "2c", 0, 0, 0.369], ["Te", "2d", "1/3", "2/3", 0.0676], ["Te", "2d", "1/3", "2/3", 0.7819]], "relaxed_in": "r²SCAN+rVV10", "starting_structure": "a guess, made by putting other elements into another crystal's structure, and relaxing or resizing it with learned potentials"}, "ground_state": {"method": "r²SCAN+rVV10", "program": "dft", "energy_above_hull_meV_per_atom": 37, "band_gap_eV": 0.0, "band_gap_with_spin_orbit_eV": 0.0, "magnetic_order": "none"}, "notes_on_the_results": {"notes": ["The valence and conduction bands overlap, by at least 0.23 eV.", "When HSE06 is made self-consistent with spin–orbit coupling, any gap is still under 0.05 eV."]}, "run_times": {"this_property": ["HSE06 single point with band energies (12 atoms, 98 k-points, bands at 7 k-points): 4.4 min on 16 vCPUs (AMD EPYC).", "HSE06+SOC single point with band energies (12 atoms, 98 k-points, bands at 1 k-point): 21 min on 16 vCPUs (AMD EPYC).", "Together these used 6.9 vCPU-hours."]}}